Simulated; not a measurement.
{"formula": "YZn6Ga2", "space_group": "P4/mmm", "property": "plasma frequency and Fermi velocity", "method": {"name": "r²SCAN", "program": "The DFT code and BoltzTraP2 26.3.1", "known_error": "In our tests on 28 metals, its plasma frequencies missed the measured ones by 13% in the median and were mostly too high, most of all in the magnets Fe and FeSn, at 1.7 and 2.6 times the measured."}, "notes": ["BoltzTraP2 interpolated the bands from 846 irreducible k-points. The sums over the Fermi surface are at 300 K, without spin–orbit coupling. The plasma frequency is Drude's, unscreened. All electrons are taken to have one mean free path λ, which isn't calculated. Correlations that make electrons heavier are left out."], "structure": {"cell": {"a": 4.023, "c": 9.059}, "sites": [["Y", "1a", 0, 0, 0], ["Zn", "1b", 0, 0, 0.5], ["Zn", "1d", 0.5, 0.5, 0.5], ["Zn", "4i", 0, 0.5, 0.3019], ["Ga", "2h", 0.5, 0.5, 0.1349]], "relaxed_in": "r²SCAN", "starting_structure": "a calculated one from the Alexandria database"}, "values": {"plasma_frequency_eV": 5.79, "rms_fermi_velocity_1e5_m_per_s": 10.0, "resistivity_times_mean_free_path_1e-16_ohm_m2": 15.4, "lowest_plasma_frequency_eV": 5.77, "highest_plasma_frequency_eV": 5.84, "resistivity_times_mean_free_path_along_best_axis_1e-16_ohm_m2": 14.7, "resistivity_times_mean_free_path_along_worst_axis_1e-16_ohm_m2": 15.8}, "ground_state": {"method": "r²SCAN", "program": "dft", "energy_above_hull_meV_per_atom": 48, "magnetic_order": "none"}, "notes_on_the_results": {"notes": ["The plasma frequency is 5.77 eV in the ab plane and 5.84 along c, with a root mean square of 5.79. On their own k-mesh, these sums have 0.21 states per eV and atom at the Fermi level.", "The resistivity times λ is 15.8 × 10⁻¹⁶ Ω m² in the ab plane and 14.7 along c, with a harmonic mean of 15.4."]}, "run_times": {"this_property": ["r²SCAN single point with band energies, 2 runs (9 atoms, 294 k-points): 15 s (bands at 60 k-points) and 18 s (bands at 135 k-points) on 4 vCPUs (AMD EPYC).", "r²SCAN single point with band energies, 5 runs (9 atoms, 294 k-points): from 10 s (bands at 324 k-points) to 17 s (bands at 846 k-points) on 16 vCPUs (AMD EPYC), summing to 65 s.", "BoltzTraP2, band interpolation and Boltzmann transport, 4 runs (9 atoms, 5 bands): from 8 s (135 irreducible k-points) to 13 s (846 irreducible k-points) on 4 vCPUs (AMD EPYC), summing to 39 s.", "Together these used 22 vCPU-minutes."]}}